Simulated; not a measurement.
{"fragment": "Al", "formula": "Al", "covered_by": "Cl*, 6 in the cell, or 5.9 a nm²", "face": "RhAl(110)", "about": "Part of a network of reactions for the thermal atomic layer deposition of RhAl on itself. The slab was cut from the crystal at rev-vdW-DF2's lattice (a = 2.990 Å), and is 6.4 Å thick, with its lowest 50% of atoms held and Al and Rh outermost. In rev-vdW-DF2 it had the lowest surface energy of 8 endings of 5 low-index faces that aren't polar, each in its smallest cell, at chemical potentials midway between those of the film's equilibria with its two neighbouring solids. In rev-vdW-DF2's tests of this slab with Cl, CO and an adatom, a finer k-mesh than the energies' moved an energy of adsorption by up to 0.04 eV (2.3%), a wider cell (where the site was the same) by 0.009 eV (0.5%), and more held layers by 0.06 eV (3.7%), where the percentages are of those energies' mean size.", "method": "Plane-wave PAW DFT in our DFT code. rev-vdW-DF2 made the structures and vibrations, from starts that learned potentials proposed, and r²SCAN+rVV10, optB88-vdW and RPBE are single points on those structures. optB88-vdW is close kin to rev-vdW-DF2, so their agreement shows little. RPBE has no dispersion, so it binds large fragments too weakly, to the slab and to each other. A star marks what is adsorbed. Energies are electronic, with no zero-point energy unless they say so. PET-MAD ran with D3 dispersion. The slab is Al32Rh32, with its lowest 32 atoms held, in a cell of 1.01 nm² by 22.5 Å, with a dipole correction. Its k-mesh is 2×2 shifted for structures and 3×3 for energies, which are extrapolated from a Gaussian smearing of 0.2 eV. Each energy had a search for lower electronic states. rev-vdW-DF2's also tested for a magnet, and the other methods have spin only where it found one. In a bond or a structure the slab's atoms are marked (s) and the layer's (l), and z is from the slab's highest atom under the layer alone. Atoms count as bonded within 1.22 times the sum of their covalent radii plus 0.1 Å, and hollows of different stacking aren't told apart. Wavenumbers are with the slab held still, so by the reduced mass the stretch of a bond to one of its atoms is too low, by up to about half where that atom is much the lighter. The layer is held still too, so the stretch of a heavy atom's bond to one of its light atoms can be several times too low. The layer's copies are spectators, and whatever the equation names is added to them. Every structure has that same count, which stay whole on the slab but are arranged anew, and its energy is taken against the layer alone, as its own search arranged it, which needn't be the lowest way. What is added can squeeze the spectators into the rest of a small cell, which can cost more than on a wide face at this coverage. Only a metal atom that is added, bare or in a complex, may bond to spectators, and not if one of its ligands is their like. Any other bond to one counts as another species, and so as another step. Whether such a layer would form, or last at a process's temperature, isn't tested here.", "the_layer_alone_in_rev-vdW-DF2": {"copies_by_their_bonds": {"Cl to 1 Al and 1 Rh": 4, "Cl to 1 Al and 2 Rh": 2}}, "known_errors": ["Against 9 binding energies of H, O and small molecules on Ru, Rh and Ir, derived from measurements, the mean absolute error was 0.33 eV (29% of the mean size) in rev-vdW-DF2, 0.49 (43%) in r²SCAN+rVV10, 0.33 (29%) in optB88-vdW and 0.29 (25%) in RPBE. In rev-vdW-DF2, all of them were too strong. RPBE's error is mostly that of NH₃ and two alkanes, which it binds too weakly or not at all. In rev-vdW-DF2, 7 differences between them of over 0.2 eV (0.61 on average) were 25% off, and 100% had the right sign. So rev-vdW-DF2 missed our pass mark (0.2 eV and 25%, with differences under 50% off and 85% right in sign). Trends between faces are barely tested. No measured case had a halogen, a precursor or a large ligand, or was on Mo or a compound.", "That check is of clean faces. Among spectators only two values were checked, water's binding among O on Ru and CO's barrier to burning among O on Rh (with 0.44 of a layer, against the measured 0.5), and the mean absolute error was 0.18 eV (20% of the mean size) in rev-vdW-DF2, 0.33 (37%) in r²SCAN+rVV10, 0.18 (21%) in optB88-vdW and 0.27 (30%) in RPBE. These are too few for a pass.", "A lower arrangement may exist. A fragment that is no step's reactant has seldom had such a start.", "Of 161 random states and tops on covered faces, a search twice as long from another seed found one lower by over 0.1 eV for 29 (18%), by 1.12 eV at most, and only a higher one for 25. It found one for 1 of the 2 that had none.", "In 14 random cases with no spin in the narrower cells, VASP's r²SCAN+rVV10 gave the saddles' heights over their two ends within 0.008 eV of this program's on average (1.0% of their mean size), and 0.04 eV at worst."], "search": "The learned potential PET-MAD relaxed 72 starts, and then 32 changes to the lowest. Some were set aside, as a spectator rose out of contact with the slab (53 starts). Another learned potential relaxed the lowest again. DFT relaxed 4 of the proposed structures.", "reaction": "Al(solid) → Al*", "its_energy_eV": {"covered": {"rev-vdW-DF2": -0.14, "r²SCAN+rVV10": 0.12, "optB88-vdW": -0.18, "RPBE": 0.25, "range": "0.43 eV, 249% of their mean size (0.30 eV without RPBE)", "signs": "differ"}, "clean": {"rev-vdW-DF2": -0.6, "r²SCAN+rVV10": -0.55, "optB88-vdW": -0.64, "RPBE": -0.36}}, "rise_from_the_clean_face_eV": {"rev-vdW-DF2": 0.46, "r²SCAN+rVV10": 0.68, "optB88-vdW": 0.46, "RPBE": 0.61, "range": "0.22 eV, 40% of their mean size (0.22 eV without RPBE)", "signs": "agree"}, "in_rev-vdW-DF2": {"bonded": "Al to 2 Al and 2 Rh", "bonded_on_the_clean_face": "Al to 2 Al and 2 Rh", "bonds_to_the_slab_Å": {"Al1–Rh(s)": [2.39, 2.44], "Al1–Al(s)": [2.85, 2.89]}, "bader_charge_e": 1.09, "work_function_eV": {"the_layer_alone": 5.65, "with_it": 5.26}, "wavenumbers_cm-1": "146 176 275", "to_the_nearest_spectators_Å": ["Al1–Cl(l) 3.35", "Al1–Cl(l) 3.39", "Al1–Cl(l) 3.62"], "structure_Å": "Al1 0.00 0.00 1.64; Al(s) -1.78 1.15 -0.26; Al(s) 1.78 -1.36 -0.18; Rh(s) 0.86 1.11 -0.31; Rh(s) -0.82 -1.28 -0.27; Cl(l) 3.31 -0.50 1.83; Cl(l) -1.52 3.02 1.87; Cl(l) -3.61 0.03 1.90"}, "doubts": ["Some of these results are doubtful; see the notes after them."], "notes_on_the_results": {"doubts": ["In rev-vdW-DF2 1 of 4 starts of Al* didn't stay as they were. The lowest of those bonded to a spectator, or changed or pushed off one, 0.93 eV below the given state, which may be short-lived."]}, "run_times": ["a search for a fragment's layers with the learned potential PET-MAD (80 atoms): 2,173 s on 16 vCPUs (AMD EPYC).", "anneals by molecular dynamics, and relaxations with a learned potential, and not DFT (70 atoms): 98 s on one shared H100.", "relaxations with a learned potential, and not DFT, 2 runs (70 to 71 atoms): 1 to 3 s each on one shared H100.", "rev-vdW-DF2 relaxation of a slab in our DFT code, 8 runs (70 to 71 atoms): 54 to 108 s each on 16 vCPUs (AMD EPYC, Intel Xeon).", "rev-vdW-DF2 single point on a slab in our DFT code, with a search for lower electronic states, 3 runs (70 to 71 atoms): 21 to 215 s each on 16 vCPUs (AMD EPYC).", "a search for a fragment's poses with the learned potential PET-MAD (65 atoms): 94 s on 16 vCPUs (Intel Xeon).", "a search for a fragment's poses among spectators with the learned potential PET-MAD (71 atoms): 441 s on 16 vCPUs (Intel Xeon).", "r²SCAN+rVV10 single point on a slab in our DFT code, with a search for lower electronic states, 2 runs (70 to 71 atoms): 74 to 107 s each on 16 vCPUs (AMD EPYC).", "optB88-vdW single point on a slab in our DFT code, with a search for lower electronic states, 2 runs (70 to 71 atoms): 41 to 46 s each on 16 vCPUs (AMD EPYC).", "RPBE single point on a slab in our DFT code, with a search for lower electronic states, 2 runs (70 to 71 atoms): 28 to 79 s each on 16 vCPUs (AMD EPYC, Intel Xeon).", "rev-vdW-DF2 force constants of an adsorbate by finite differences in our DFT code (71 atoms): 54 s on 16 vCPUs (AMD EPYC)."]}